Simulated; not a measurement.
{"formula": "Mn12Rh4N", "space_group": "P2/m", "property": "magnetic ground state among collinear orders", "method": {"name": "r²SCAN", "program": "dft", "known_error": "On metals of V to Ni other than oxides and halides in our tests, it told rightly whether a magnet has a net moment or is an antiferromagnet in 82 of 96, made strong magnets' net moments 14% too large on average, and gave moments to 13 of 22 that have no magnetic order. Its competing phases and elements may have used any of our builds. Put on one zero, their energies agreed within 0.13 meV per atom in nine of ten, but about one magnetic run in fifty ended in another state."}, "notes": ["The moments are spins alone, and a site's is that within a sphere whose radius is about 0.4 of its atom's shortest bond.", "A label such as Mn1 counts that element's sites, in the structure's order.", "The polarisation is averaged over about 0.1 eV.", "Moments that are too large can reverse the polarisation's sign, as they do in iron.", "In our tests r²SCAN made most magnetic metals' net moments too large, a few by over half. A weak moment can be several times too large, and even a large one may not be real.", "r²SCAN's large moments on Mn made several metals' volumes over 5% too large in our tests."], "caution": "Some of these results are doubtful; see the notes after them.", "values": {"magnetic_order": "ferrimagnetic", "kind_of_order_is_decided_in_this_method": true, "net_moment_μB_per_formula_unit": 17.38, "magnetisation_T": 0.88, "site_moments_μB": {"Mn1": -3.09, "Mn2": -3.8, "Mn3": 3.8, "Mn4": 3.35, "Rh1": 0.51, "Rh2": 0.37, "N": -0.06}, "spin_polarisation_at_fermi_level_percent": 5, "list_of_orders": [{"order": "the ground state's order (spins opposed in all of the Mn1–Mn3 pairs at 2.62 Å, all of the Mn2–Mn4 pairs at 2.66 Å, all of the Mn2–Mn3 pairs at 2.77 Å, none of the Mn4–Mn4 pairs at 2.81 Å, none of the Mn1–Mn1 pairs at 3.86 Å and none of the Mn4–Mn4 pairs at 4.04 Å)", "energy_meV_per_magnetic_atom": -238}, {"order": "spins opposed in all of the Mn1–Mn3 pairs at 2.62 Å, all of the Mn2–Mn4 pairs at 2.66 Å, none of the Mn2–Mn3 pairs at 2.77 Å, none of the Mn4–Mn4 pairs at 2.81 Å, none of the Mn1–Mn1 pairs at 3.86 Å and none of the Mn4–Mn4 pairs at 4.04 Å", "energy_meV_per_magnetic_atom": -207}, {"order": "spins opposed in all of the Mn1–Mn3 pairs at 2.62 Å, all of the Mn2–Mn4 pairs at 2.66 Å, all of the Mn2–Mn3 pairs at 2.77 Å, all of the Mn4–Mn4 pairs at 2.81 Å, all of the Mn1–Mn1 pairs at 3.86 Å and all of the Mn4–Mn4 pairs at 4.04 Å", "energy_meV_per_magnetic_atom": -206}, {"order": "parallel spins", "energy_meV_per_magnetic_atom": 0}]}, "structure": {"cell": {"a": 4.442, "b": 5.717, "c": 9.115, "beta": 89.1}, "sites": [["Mn", "2m", 0.2765, 0, 0.833], ["Mn", "2n", 0.246, 0.5, 0.3403], ["Mn", "4o", 0.2522, 0.2565, 0.6015], ["Mn", "4o", 0.2401, 0.248, 0.1037], ["Rh", "2m", 0.2448, 0, 0.3622], ["Rh", "2n", 0.2706, 0.5, 0.8538], ["N", "1a", 0, 0, 0]], "relaxed_in": "r²SCAN", "starting_structure": "a calculated one from the Alexandria database"}, "ground_state": {"method": "r²SCAN", "program": "dft", "energy_above_hull_meV_per_atom": 15}, "notes_on_the_results": {"notes": ["By their coarse meshes of k-points, the list's energies can be several meV off.", "Spins are opposed in all of the Mn1–Mn3 pairs at 2.57 Å and in all of the Mn2–Mn4 pairs at 2.59 Å. The pairs that N bridges at over 140° are Mn–N–Mn at 3.88 Å (180°) and 4.04 Å (180°), all parallel.", "This is the lowest state found from 64 collinear starts. The list's distances and energies, per Mn, are from rougher runs with fewer k-points, on the structure relaxed from parallel spins. With the two compared states relaxed and with the full k-points, this state lies 257 meV per Mn below parallel spins. The list leaves out further states, from −191 up."]}}